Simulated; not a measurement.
{"formula": "C7H14ClN10NdO6", "space_group": "P-1", "property": "relaxed structure and formation energy", "method": {"name": "r²SCAN+rVV10", "program": "our DFT code", "known_error": "On molecular and organic crystals with hydrogen in our tests, none with a Hubbard U, it put 14 formation energies 0.1 eV per atom below their measured enthalpies, and made volumes 5% too small, on average. Its competing phases and elements may have used any of our builds. Put on one zero, their energies agreed within 0.13 meV per atom in nine of ten, but about one magnetic run in fifty ended in another state."}, "notes": ["The hull is built from a list of measured and predicted phases of these elements, in the same method. Most of those were relaxed by a learned potential and then loosely by DFT, which in a few left the potential's cell as it was.", "The formation energy leaves out zero-point energy, which matters with so much hydrogen, and in our tests those of compounds rich in N–H bonds lay 0.06 to 0.19 eV per atom below their measured enthalpies.", "An organic compound can lie far above the hull and still keep, since its bonds change only over high barriers.", "The groups are judged by their atoms' distances, and leave out bonds to metals.", "A label such as C1 counts that element's sites, in the structure's order.", "Our list of phases has no other structure of this formula, so none was compared.", "Nd is calculated as trivalent, with its 4f electrons held in the core, so their moment and levels are left out. Its PAW file is pslibrary's, regenerated with an added f projector that was set by agreement with VASP.", "Holding 4f in the core leaves false steps in formation energy from one lanthanide to the next. In our tests against measurement, and relative to La₂O₃, the sesquioxides in plain r²SCAN are bound too weakly by 0.4 eV for each Pr, 0.25 for Nd and 0.1 for Sm, and too strongly by up to 0.1 for Tb to Er and 0.2 for Tm. Gd's and Lu's, with 4f in the valence, are 0.15 and 0.2 too weak on that scale. The steps are smaller in alloys. The energy above the hull mostly cancels these steps. A frozen 4f shell overstates the lanthanides' contraction. In our r²SCAN tests against measured cells, insulators' volumes were typically 2% too large with Pr or Nd and 1 to 2% too small with Dy to Tm, against 0.5% too large with Y, La or Lu.", "The gap in r²SCAN+rVV10 is usually too narrow, but the 4f levels that are left out, above all Pr's and Tb's, can really lie inside a wide gap, and make the real one narrower still."], "structure": {"cell": {"a": 8.862, "b": 10.005, "c": 9.76, "alpha": 65.53, "beta": 71.71, "gamma": 85.7}, "sites": [["Nd", "2i", 0.1107, 0.0616, 0.1723], ["C", "2i", 0.0838, 0.7952, 0.5473], ["C", "2i", 0.1251, 0.7755, 0.0349], ["C", "2i", 0.1676, 0.6658, 0.6383], ["C", "2i", 0.2425, 0.6685, 0.0993], ["C", "2i", 0.2985, 0.0325, 0.588], ["C", "2i", 0.3255, 0.5613, 0.4443], ["C", "2i", 0.373, 0.5511, 0.9092], ["O", "2i", -0.0128, 0.8549, 0.626], ["O", "2i", 0.0762, 0.7643, 0.9325], ["O", "2i", 0.0851, 0.8703, 0.0907], ["O", "2i", 0.1222, 0.8346, 0.4005], ["O", "2i", 0.1629, 0.0695, 0.69], ["O", "2i", 0.2748, 0.1346, 0.8924], ["N", "2i", 0.1149, 0.4321, 0.6356], ["N", "2i", 0.19, 0.4206, 0.1313], ["N", "2i", 0.1807, 0.3612, 0.551], ["N", "2i", 0.2052, 0.559, 0.5712], ["N", "2i", 0.2401, 0.3437, 0.0503], ["N", "2i", 0.2726, 0.5523, 0.0453], ["N", "2i", 0.3107, 0.4358, 0.4312], ["N", "2i", 0.3542, 0.4189, 0.9115], ["N", "2i", 0.4419, 0.6683, 0.3542], ["N", "2i", 0.4697, 0.6647, 0.7911], ["H", "2i", 0.0942, 0.6103, 0.7609], ["H", "2i", 0.1506, 0.1773, 0.6327], ["H", "2i", 0.1925, 0.6179, 0.2276], ["H", "2i", 0.2238, 0.1088, 0.8299], ["H", "2i", 0.279, 0.7089, 0.6357], ["H", "2i", 0.2736, 0.0405, 0.4823], ["H", "2i", 0.3547, 0.7294, 0.0674], ["H", "2i", 0.3249, 0.9206, 0.6548], ["H", "2i", 0.3723, 0.0816, 0.8862], ["H", "2i", 0.4013, 0.1066, 0.5539], ["H", "2i", 0.4117, 0.7731, 0.3341], ["H", "2i", 0.4435, 0.3618, 0.2907], ["H", "2i", 0.4978, 0.7485, 0.8139], ["H", "2i", 0.4773, 0.3448, 0.7399], ["Cl", "2i", 0.4305, 0.043, 0.177]], "relaxed_in": "r²SCAN+rVV10", "before_relaxation": {"source": "a measured one from the Crystallography Open Database", "space_group": "P-1", "cell": {"a": 8.923, "b": 10.135, "c": 10.156, "alpha": 65.05, "beta": 70.52, "gamma": 84.41}, "sites": [["Nd", "2i", 0.1059, 0.0586, 0.1812], ["C", "2i", 0.0912, 0.797, 0.5464], ["C", "2i", 0.1218, 0.7796, 0.045], ["C", "2i", 0.1816, 0.6701, 0.6268], ["C", "2i", 0.2346, 0.6652, 0.1019], ["C", "2i", 0.3074, 0.0361, 0.5878], ["C", "2i", 0.3342, 0.5663, 0.434], ["C", "2i", 0.3616, 0.5486, 0.9171], ["O", "2i", 0.0019, 0.8557, 0.6286], ["O", "2i", 0.0729, 0.781, 0.9427], ["O", "2i", 0.0875, 0.8681, 0.1066], ["O", "2i", 0.1188, 0.8362, 0.4063], ["O", "2i", 0.165, 0.0699, 0.6853], ["O", "2i", 0.2675, 0.1294, 0.906], ["N", "2i", 0.1312, 0.4372, 0.6286], ["N", "2i", 0.174, 0.423, 0.1315], ["N", "2i", 0.1949, 0.3667, 0.5458], ["N", "2i", 0.2189, 0.5652, 0.56], ["N", "2i", 0.2252, 0.3458, 0.0534], ["N", "2i", 0.2591, 0.553, 0.0461], ["N", "2i", 0.3212, 0.4421, 0.4235], ["N", "2i", 0.3436, 0.4184, 0.9182], ["N", "2i", 0.4466, 0.6735, 0.3416], ["N", "2i", 0.4632, 0.6584, 0.8036], ["H", "2i", 0.1182, 0.6211, 0.7341], ["H", "2i", 0.153, 0.1609, 0.643], ["H", "2i", 0.1939, 0.6194, 0.2132], ["H", "2i", 0.233, 0.12, 0.842], ["H", "2i", 0.2798, 0.7079, 0.6223], ["H", "2i", 0.2876, 0.0384, 0.4996], ["H", "2i", 0.3368, 0.7133, 0.0724], ["H", "2i", 0.3383, 0.9408, 0.6437], ["H", "2i", 0.359, 0.096, 0.883], ["H", "2i", 0.3914, 0.1067, 0.5551], ["H", "2i", 0.419, 0.759, 0.331], ["H", "2i", 0.469, 0.362, 0.266], ["H", "2i", 0.486, 0.732, 0.814], ["H", "2i", 0.49, 0.342, 0.734], ["Cl", "2i", 0.4244, 0.0474, 0.1768]]}}, "values": {"formation_energy_eV_per_atom": -0.58, "energy_above_hull_meV_per_atom": 209, "band_gap_eV": 4.24, "gap_is_direct": false, "least_direct_gap_eV": 4.25, "density_g_per_cm3": 2.29, "volume_Å3_per_atom": 9.57, "magnetic_order_without_4f_moments": "none", "covalent_groups_of_non_metals_per_formula_unit": {"C3H4N5O2": 2, "CH4O": 1, "H2O": 1}, "dimensions_of_bonding": 2, "is_polar": false, "nearest_neighbours_Å": {"O–H": 0.98, "N–H": 1.01, "C–H": 1.09, "C–O": 1.25, "N–N": 1.28, "C–N": 1.33, "H–Cl": 2.15, "Nd–O": 2.35}, "neighbours": {"Nd": "6 O at 2.35 to 2.52 Å, 1 N at 2.75 Å and 1 Cl at 2.84 Å [distorted NdO₆NCl triangular dodecahedron; 1 more O at 3.35 Å]", "C1 and C2": "2 O at 1.25 to 1.26 Å (125 to 126° apart) and 1 C at 1.52 to 1.53 Å", "C3 and C4": "2 H at 1.09 to 1.10 Å (109° apart), 1 N at 1.44 Å and 1 C at 1.52 to 1.53 Å (N–C–C 113 to 114°)", "C5": "3 H at 1.09 Å and 1 O at 1.43 Å", "C6 and C7": "3 N at 1.33 to 1.35 Å", "O1, O2, O3 and O4": "1 C at 1.25 to 1.26 Å and 1 Nd at 2.35 to 2.46 Å", "O5": "1 H at 1.01 Å, 1 C at 1.43 Å and 1 Nd at 2.52 Å", "O6": "2 H at 0.98 Å (104° apart) and 1 Nd at 2.48 Å", "N1, N2 and N3": "2 N at 1.28 to 1.35 Å (106 to 112° apart)", "N4 and N6": "2 C at 1.35 to 1.44 Å and 1 N at 1.35 Å", "N5": "2 N at 1.28 and 1.35 Å (112° apart) and 1 Nd at 2.75 Å", "N7 and N8": "1 C at 1.33 to 1.34 Å and 1 N at 1.35 Å (C–N–N 105 to 106°)", "N9 and N10": "2 H at 1.01 to 1.03 Å (115 to 117° apart) and 1 C at 1.34 Å", "H1, H3, H5, H6, H7, H8 and H10": "1 C at 1.09 to 1.10 Å", "H2": "1 O at 1.01 Å, facing 1 N at 1.68 Å (O–H···N 162°)", "H4": "1 O at 0.98 Å, facing 1 O at 1.80 Å (O–H···O 170°)", "H9": "1 O at 0.98 Å, facing 1 Cl at 2.15 Å (O–H···Cl 164°)", "H11 and H13": "1 N at 1.01 to 1.02 Å, facing 1 Cl at 2.27 to 2.48 Å (N–H···Cl 155 to 171°)", "H12": "1 N at 1.03 Å, facing 1 N at 1.87 Å (N–H···N 170°)", "H14": "1 N at 1.02 Å, facing 1 N at 2.08 Å (N–H···N 165°)", "Cl": "1 H at 2.15 Å (bonded to another atom) and 1 Nd at 2.84 Å"}, "lowest_mixture_of_other_formulas": [{"formula": "NH4CH2O2N", "space_group": "Ibam", "share_of_atoms": 0.282, "formation_energy_eV_per_atom": -0.731, "structure_is_from": "the Materials Project"}, {"formula": "C3H6N6", "space_group": "P2_1/c", "share_of_atoms": 0.192, "formation_energy_eV_per_atom": -0.23}, {"formula": "Nd(CO3)(OH)", "space_group": "P2_12_12_1", "share_of_atoms": 0.179, "formation_energy_eV_per_atom": -2.371, "structure_is_from": "the Materials Project"}, {"formula": "NH4Cl", "space_group": "P-43m", "share_of_atoms": 0.154, "formation_energy_eV_per_atom": -0.706, "structure_is_from": "the Materials Project"}, {"formula": "N2", "space_group": "P4_2/mnm", "share_of_atoms": 0.103, "formation_energy_eV_per_atom": -0.047, "structure_is_from": "the Materials Project"}, {"formula": "C", "share_of_atoms": 0.09}], "energy_above_that_mixture_meV_per_atom": 209}, "measured": ["Measured at 291 K: a = 8.923 Å, b = 10.135 Å, c = 10.156 Å, α = 65.05°, β = 70.52° and γ = 84.41° (Li et al., Crystal Growth & Design, 2010; COD 4502251). The relaxed volume is 4.8% smaller. In the measured cell, the relaxed fractional coordinates put every atom within 0.28 Å of its measured place."], "notes_on_the_results": {"notes": ["DFT reaches this structure both by itself and after a learned potential has taken the relaxation's first steps. No distortion of lower symmetry was looked for, except any that an order of spins or orbitals brings, so the crystal may be unstable against one.", "The strongest bonds, judged by their lengths, form layers, and the shortest contact between those is N–H at 1.87 Å. Between atoms other than H it is N–N at 2.89 Å.", "The formation energy is relative to double hcp Nd, graphite, O₂ molecules, N₂ molecules, H₂ molecules and Cl₂ molecules.", "No moments survive from a start with parallel spins.", "The band gap is indirect, from the zone-boundary point k = (0, 0.5, 0) to Γ. The least direct gap lies at the zone-boundary point k = (0, 0.5, 0). Here k is in the reciprocal axes of the conventional cell."]}, "run_times": {"relaxation_and_ground_state": ["The learned potential PET-OMat, first guess at the structure, which DFT may not use (78 atoms): 59 s on 4 vCPUs (AMD EPYC).", "Our DFT code, r²SCAN+rVV10 single point, 2 runs (78 atoms, spin-polarised): 21 s (12 k-points) and 21 s (18 k-points) on 16 vCPUs (AMD EPYC).", "Our DFT code, r²SCAN+rVV10 relaxation, 4 runs (78 atoms): from 16 s (18 k-points, 2 steps) to 54 s (12 k-points, 15 steps) on 16 vCPUs, summing to 2.5 min.", "Our DFT code, r²SCAN+rVV10 single point with band energies, 2 runs (78 atoms, 18 k-points): 33 s (bands at 51 k-points) and 41 s (bands at 69 k-points) on 16 vCPUs (AMD EPYC).", "Together these used 75 vCPU-minutes."]}}